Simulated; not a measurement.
{"formula": "Cu2CoF9", "space_group": "C2/m", "property": "relaxed structure and formation energy", "method": {"name": "r²SCAN+U (U = 2.3 eV on Co)", "program": "dft", "known_error": "On oxides and halides with a U in our tests, it missed measured formation enthalpies by 0.03 eV per atom and volumes by 1% on average. Its competing phases and elements may have used one too. Put on one zero, their energies agreed within 0.13 meV per atom in nine of ten, but about one magnetic run in fifty ended in another state."}, "notes": ["A learned potential took the relaxation's first steps, and DFT finished it. No distortion of lower symmetry was looked for, except any that an order of spins or orbitals brings, so the crystal may be unstable against one.", "The hull is built from a list of measured and predicted phases of these elements, in the same method. Most of those were relaxed by a learned potential and then loosely by DFT, which in a few left the potential's cell as it was.", "The energies of the metals with a U, and of O₂, F₂ and Cl₂, each have a shift that is fitted to measured formation enthalpies.", "In our tests on fluorides of Cr and Co, the method favoured the metal's higher valence by about 0.2 eV per metal atom, which bears on the energy above the hull.", "A label such as F1 counts that element's sites, in the structure's order.", "The formation energy is relative to fcc Cu, Co's fitted energy and F₂'s fitted energy.", "Our list of phases has no other structure of this formula, so none was compared.", "Its gap is called direct or indirect in the zone of the magnetic cell, which is twice as large as the crystal's primitive cell and folds its bands.", "r²SCAN+U can choose the wrong magnetic order, or give one to a crystal that really has none.", "With a U, an order of the d orbitals can distort a crystal far more than it really does."], "caution": "Some of these results are doubtful; see the notes after them.", "values": {"formation_energy_eV_per_atom": -1.793, "energy_above_hull_meV_per_atom": 36, "band_gap_eV": 1.2, "gap_is_direct": false, "least_direct_gap_eV": 1.26, "density_g_per_cm3": 3.75, "volume_Å3_per_atom": 13.17, "magnetic_order": "antiferromagnetic", "kind_of_order_is_decided_in_this_method": true, "net_moment_μB_per_formula_unit": 0.0, "dimensions_of_bonding": 3, "is_polar": false, "nearest_neighbours_Å": {"Cu–F": 1.86, "Co–F": 1.87}, "neighbours": {"Cu": "6 F (1 at 1.86, 3 at 1.87 and 2 at 1.88 Å) [CuF₆ octahedron]", "Co": "6 F (4 at 1.87 and 2 at 1.91 Å) [CoF₆ octahedron]", "F1": "2 Cu at 1.87 Å (180° apart)", "F2": "2 Cu at 1.87 Å (180° apart)", "F3": "1 Cu at 1.86 Å and 1 Co at 1.91 Å (Cu–F–Co 178°)", "F4": "1 Co at 1.87 Å and 1 Cu at 1.88 Å (Co–F–Cu 178°)"}, "shortest_distances_of_other_pairs_Å": {"Cu–Cu": 3.73, "Cu–Co": 3.75}, "lowest_mixture_of_other_formulas": [{"formula": "CuF3", "space_group": "R-3c", "share_of_atoms": 0.667, "formation_energy_eV_per_atom": -1.678, "structure_is_from": "our own calculations"}, {"formula": "CoF3", "space_group": "C2/c", "share_of_atoms": 0.333, "formation_energy_eV_per_atom": -2.131}], "energy_above_that_mixture_meV_per_atom": 36}, "structure": {"cell": {"a": 9.177, "b": 5.326, "c": 6.467, "beta": 90.49}, "sites": [["Cu", "4i", 0.334, 0, 0.6647], ["Co", "2a", 0, 0, 0], ["F", "2d", 0, 0.5, 0.5], ["F", "4f", 0.25, 0.25, 0.5], ["F", "4i", 0.1714, 0, 0.8357], ["F", "8j", 0.08, 0.2518, 0.1676]], "relaxed_in": "r²SCAN+U (U = 2.3 eV on Co)", "before_relaxation": {"source": "a calculated one, made by putting other elements into a structure from the Materials Project or the Crystallography Open Database and relaxing it with the learned potential PET-OMat", "space_group": "P-3m1", "cell": {"a": 5.388, "c": 6.598}, "sites": [["Cu", "2d", "1/3", "2/3", 0.3368], ["Co", "1a", 0, 0, 0], ["F", "3f", 0.5, 0, 0.5], ["F", "6i", 0.1661, 0.8339, 0.1658]]}}, "notes_on_the_results": {"notes": ["The crystal's structure is within 0.1 Å of space group P-3m1.", "The crystal's relaxation began in space group P-3m1 with 12 atoms in the primitive cell, and didn't keep that symmetry.", "Through its 6 F, Cu shares corners with 3 Cu (Cu–F–Cu 180°) and 3 Co. Through its 6 F, Co shares corners with 6 Cu.", "Occupations of the d shells' natural orbitals, out of 1 for each spin, with U = 2.3 eV on Co: Co, majority 1.00, 0.99 × 2, 0.96 × 2 and minority 1.00, 0.28, 0.24, 0.13, 0.12.", "The electrons with a U may settle in several states, and this is the lowest that a search found in this cell. The orbitals with a U have less symmetry than the starting structure, and the atoms were free to follow.", "The crystal has moments on Cu, which has no U, and in our tests on such compounds the gap in r²SCAN+U was typically a third of HSE06's."]}, "run_times": {"relaxation_and_ground_state": ["r²SCAN+U single point (12 atoms, 72 k-points, spin-polarised): 1.7 min on 4 vCPUs (AMD EPYC).", "r²SCAN+U search for the lowest filling of the orbitals, 3 runs (spin-polarised, light settings): from 9 s (24 atoms, 9 k-points) to 2.3 min (12 atoms, 18 k-points) on 4 vCPUs (AMD EPYC), summing to 4.4 min.", "r²SCAN+U single point, 12 runs: from 10 s (24 atoms, 16 k-points, spin-polarised, light settings) to 24 s (12 atoms, 72 k-points, spin-polarised) on 4 vCPUs (AMD EPYC), summing to 3.5 min.", "r²SCAN+U single point, 11 runs (spin-polarised): from 11 s to 20 s (both of those: 24 atoms, 64 k-points, light settings) on 16 vCPUs (AMD EPYC), summing to 2.8 min.", "r²SCAN+U relaxation, 7 runs (spin-polarised): from 16 s (24 atoms, 32 k-points, 7 steps) to 37 s (12 atoms, 128 k-points, 10 steps) on 16 vCPUs (AMD EPYC), summing to 2.8 min.", "r²SCAN+U single point with band energies, 2 runs (24 atoms, 120 k-points, spin-polarised): 21 s (bands at 27 k-points) and 38 s (bands at 78 k-points) on 16 vCPUs (AMD EPYC).", "Together these used 2.4 vCPU-hours."]}}